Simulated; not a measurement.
{"series": "recombinative desorption, as the reaction changes (crystal: Si; face: (001)-2×1; cover of the other sites: H; site: facing atoms of two dimer rows; site's atoms: Si and Ge)", "what_changes": "the reaction", "about": "These values are gathered from the members' own records, and the series may have further members that aren't given here. A pair of members is compared in the methods that have both. The methods disagree on it if two put it in opposite orders, each by more than any stated margin, and it's otherwise too close to tell if one is within that margin. Signs are counted likewise. A percentage is null where the mean size is within the margin. Agreement between methods doesn't show that they're right.", "quantities": [{"quantity": "the barrier from the lowest earlier minimum on the surface to the saddle, in eV", "methods_and_checks": [{"for": ["Br* + H* → HBr(g), at facing atoms of two dimer rows (Si–Br and Ge–H)"], "about": "Plane-wave PAW DFT on slabs in VASP 6.6.1, with no zero-point terms. A learned potential proposed the structures, r²SCAN+rVV10 converged them, and any other method is a single point on those. This sort of step missed our check against measurements. Against 6 measured barriers to the desorption of H₂ from Si, Ge and diamond, and of HCl and HBr from Ge, with zero-point terms added and the lowest of our mechanisms for each, r²SCAN+rVV10 was off by 0.33 eV on average (15% of their mean size), and too high in 4. On the same structures the error was 0.34 eV (15%) in HSE06-D3(BJ), 0.43 eV (19%) in rev-vdW-DF2, 0.49 eV (21%) in RPBE. Of 8 differences over 0.3 eV between those cases, r²SCAN+rVV10 had the right sign in 8, and was off by 0.63 eV (39%) on average. Most of the references rest on desorption peaks with an assumed prefactor, and are uncertain by about 15%. The largest misses, on diamond, are each for one mechanism. These checks, and any counts of repeated searches, are from calculations in our DFT code, another code. On our DFT code's structures for 81 cases, VASP's barriers and energies differed from that code's by a mean 0.016 eV in r²SCAN+rVV10 (1.4% of their mean size), by 0.009 eV or less in HSE06-D3(BJ) and RPBE (under 1%), and by 0.031 eV in rev-vdW-DF2 (3%). In the 38 quickest of 64 cases that were repeated whole, r²SCAN+rVV10's values differed by a median 0.013 eV (1%). But three of those searches ended with another path or site, and had values up to fourfold, or 1.5 eV, apart. RPBE has no dispersion term, so can put a state that dispersion binds, as it does a large adsorbed molecule, far too high. The methods' agreement is therefore also counted without it."}, {"for": ["CH₃* + H* → CH₄(g), at facing atoms of two dimer rows (Si–CH₃ and Ge–H)", "F* + H* → HF(g), at facing atoms of two dimer rows (Si–F and Ge–H)"], "about": "Plane-wave PAW DFT on slabs in VASP 6.6.1, with no zero-point terms. A learned potential proposed the structures, r²SCAN+rVV10 converged them, and any other method is a single point on those. This sort of step missed our check against measurements. Against 6 measured barriers to the desorption of H₂ from Si, Ge and diamond, and of HCl and HBr from Ge, with zero-point terms added and the lowest of our mechanisms for each, r²SCAN+rVV10 was off by 0.33 eV on average (15% of their mean size), and too high in 4. On the same structures the error was 0.34 eV (15%) in HSE06-D3(BJ), 0.43 eV (19%) in rev-vdW-DF2, 0.49 eV (21%) in RPBE. Of 8 differences over 0.3 eV between those cases, r²SCAN+rVV10 had the right sign in 8, and was off by 0.63 eV (39%) on average. Most of the references rest on desorption peaks with an assumed prefactor, and are uncertain by about 15%. The largest misses, on diamond, are each for one mechanism. These checks, and any counts of repeated searches, are from calculations in our DFT code, another code. On our DFT code's structures for 81 cases, VASP's barriers and energies differed from that code's by a mean 0.016 eV in r²SCAN+rVV10 (1.4% of their mean size), by 0.009 eV or less in HSE06-D3(BJ) and RPBE (under 1%), and by 0.031 eV in rev-vdW-DF2 (3%). In the 38 quickest of 64 cases that were repeated whole, r²SCAN+rVV10's values differed by a median 0.013 eV (1%). But three of those searches ended with another path or site, and had values up to fourfold, or 1.5 eV, apart. RPBE has no dispersion term, so can put a state that dispersion binds, as it does a large adsorbed molecule, far too high. The methods' agreement is therefore also counted without it. A value “on a cluster” is a hybrid's on the slab, corrected to the named method on a cluster that is cut from it, and so isn't independent of that hybrid's."}], "members": [{"member": "Br* + H* → HBr(g), at facing atoms of two dimer rows (Si–Br and Ge–H)", "note": "The path rises with no saddle."}, {"member": "CH₃* + H* → CH₄(g), at facing atoms of two dimer rows (Si–CH₃ and Ge–H)", "r²SCAN+rVV10": 2.67, "HSE06-D3(BJ)": 2.8, "rev-vdW-DF2": 2.44, "RPBE": 2.62, "ωB97M-V on a cluster": 3.38}, {"member": "F* + H* → HF(g), at facing atoms of two dimer rows (Si–F and Ge–H)", "note": "Its own record lists a doubt.", "r²SCAN+rVV10": 2.97, "HSE06-D3(BJ)": 2.98, "rev-vdW-DF2": 2.61, "RPBE": 2.71, "ωB97M-V on a cluster": 3.16}], "agreement": {"margin": 0.03, "all methods but RPBE and ωB97M-V on a cluster": {"on_each_member's_sign": {"agree": 2, "disagree": 0}, "on_each_pair's_order": {"agree": 1, "disagree": 0}}, "all methods": {"on_each_member's_sign": {"agree": 2, "disagree": 0}, "on_each_pair's_order": {"agree": 0, "disagree": 1}}, "HSE06-D3(BJ) against r²SCAN+rVV10": {"on_each_member's_sign": {"agree": 2, "disagree": 0}, "on_each_pair's_order": {"agree": 1, "disagree": 0}, "mean_difference": 0.07, "mean_absolute_difference_as_percent_of_the_mean_size": 2.5, "mean_absolute_difference_in_changes_between_members_as_percent_of_their_mean_size": 40.0}, "rev-vdW-DF2 against r²SCAN+rVV10": {"on_each_member's_sign": {"agree": 2, "disagree": 0}, "on_each_pair's_order": {"agree": 1, "disagree": 0}, "mean_difference": -0.295, "mean_absolute_difference_as_percent_of_the_mean_size": 10.5, "mean_absolute_difference_in_changes_between_members_as_percent_of_their_mean_size": 43.3}, "RPBE against r²SCAN+rVV10": {"on_each_member's_sign": {"agree": 2, "disagree": 0}, "on_each_pair's_order": {"agree": 1, "disagree": 0}, "mean_difference": -0.155, "mean_absolute_difference_as_percent_of_the_mean_size": 5.5, "mean_absolute_difference_in_changes_between_members_as_percent_of_their_mean_size": 70.0}, "ωB97M-V on a cluster against r²SCAN+rVV10": {"on_each_member's_sign": {"agree": 2, "disagree": 0}, "on_each_pair's_order": {"agree": 0, "disagree": 1}, "mean_difference": 0.45, "mean_absolute_difference_as_percent_of_the_mean_size": 16.0, "mean_absolute_difference_in_changes_between_members_as_percent_of_their_mean_size": 173.3}}}, {"quantity": "the largest rise on the whole way from the reactants to the products, any desorption included, in eV", "methods_and_checks": [{"for": ["Br* + H* → HBr(g), at facing atoms of two dimer rows (Si–Br and Ge–H)"], "about": "Plane-wave PAW DFT on slabs in VASP 6.6.1, with no zero-point terms. A learned potential proposed the structures, r²SCAN+rVV10 converged them, and any other method is a single point on those. This sort of step missed our check against measurements. Against 6 measured barriers to the desorption of H₂ from Si, Ge and diamond, and of HCl and HBr from Ge, with zero-point terms added and the lowest of our mechanisms for each, r²SCAN+rVV10 was off by 0.33 eV on average (15% of their mean size), and too high in 4. On the same structures the error was 0.34 eV (15%) in HSE06-D3(BJ), 0.43 eV (19%) in rev-vdW-DF2, 0.49 eV (21%) in RPBE. Of 8 differences over 0.3 eV between those cases, r²SCAN+rVV10 had the right sign in 8, and was off by 0.63 eV (39%) on average. Most of the references rest on desorption peaks with an assumed prefactor, and are uncertain by about 15%. The largest misses, on diamond, are each for one mechanism. These checks, and any counts of repeated searches, are from calculations in our DFT code, another code. On our DFT code's structures for 81 cases, VASP's barriers and energies differed from that code's by a mean 0.016 eV in r²SCAN+rVV10 (1.4% of their mean size), by 0.009 eV or less in HSE06-D3(BJ) and RPBE (under 1%), and by 0.031 eV in rev-vdW-DF2 (3%). In the 38 quickest of 64 cases that were repeated whole, r²SCAN+rVV10's values differed by a median 0.013 eV (1%). But three of those searches ended with another path or site, and had values up to fourfold, or 1.5 eV, apart. RPBE has no dispersion term, so can put a state that dispersion binds, as it does a large adsorbed molecule, far too high. The methods' agreement is therefore also counted without it."}, {"for": ["CH₃* + H* → CH₄(g), at facing atoms of two dimer rows (Si–CH₃ and Ge–H)", "F* + H* → HF(g), at facing atoms of two dimer rows (Si–F and Ge–H)"], "about": "Plane-wave PAW DFT on slabs in VASP 6.6.1, with no zero-point terms. A learned potential proposed the structures, r²SCAN+rVV10 converged them, and any other method is a single point on those. This sort of step missed our check against measurements. Against 6 measured barriers to the desorption of H₂ from Si, Ge and diamond, and of HCl and HBr from Ge, with zero-point terms added and the lowest of our mechanisms for each, r²SCAN+rVV10 was off by 0.33 eV on average (15% of their mean size), and too high in 4. On the same structures the error was 0.34 eV (15%) in HSE06-D3(BJ), 0.43 eV (19%) in rev-vdW-DF2, 0.49 eV (21%) in RPBE. Of 8 differences over 0.3 eV between those cases, r²SCAN+rVV10 had the right sign in 8, and was off by 0.63 eV (39%) on average. Most of the references rest on desorption peaks with an assumed prefactor, and are uncertain by about 15%. The largest misses, on diamond, are each for one mechanism. These checks, and any counts of repeated searches, are from calculations in our DFT code, another code. On our DFT code's structures for 81 cases, VASP's barriers and energies differed from that code's by a mean 0.016 eV in r²SCAN+rVV10 (1.4% of their mean size), by 0.009 eV or less in HSE06-D3(BJ) and RPBE (under 1%), and by 0.031 eV in rev-vdW-DF2 (3%). In the 38 quickest of 64 cases that were repeated whole, r²SCAN+rVV10's values differed by a median 0.013 eV (1%). But three of those searches ended with another path or site, and had values up to fourfold, or 1.5 eV, apart. RPBE has no dispersion term, so can put a state that dispersion binds, as it does a large adsorbed molecule, far too high. The methods' agreement is therefore also counted without it. A value “on a cluster” is a hybrid's on the slab, corrected to the named method on a cluster that is cut from it, and so isn't independent of that hybrid's."}], "members": [{"member": "Br* + H* → HBr(g), at facing atoms of two dimer rows (Si–Br and Ge–H)", "note": "No saddle was found.", "r²SCAN+rVV10": 2.98, "HSE06-D3(BJ)": 3.04, "rev-vdW-DF2": 2.94, "RPBE": 2.51}, {"member": "CH₃* + H* → CH₄(g), at facing atoms of two dimer rows (Si–CH₃ and Ge–H)", "r²SCAN+rVV10": 2.67, "HSE06-D3(BJ)": 2.8, "rev-vdW-DF2": 2.44, "RPBE": 2.62, "ωB97M-V on a cluster": 3.38}, {"member": "F* + H* → HF(g), at facing atoms of two dimer rows (Si–F and Ge–H)", "note": "Its own record lists a doubt.", "r²SCAN+rVV10": 3.07, "HSE06-D3(BJ)": 2.98, "rev-vdW-DF2": 2.96, "RPBE": 2.71}], "agreement": {"margin": 0.03, "all methods but RPBE and ωB97M-V on a cluster": {"on_each_member's_sign": {"agree": 3, "disagree": 0}, "on_each_pair's_order": {"agree": 2, "disagree": 1}}, "all methods": {"on_each_member's_sign": {"agree": 3, "disagree": 0}, "on_each_pair's_order": {"agree": 1, "disagree": 2}}, "HSE06-D3(BJ) against r²SCAN+rVV10": {"on_each_member's_sign": {"agree": 3, "disagree": 0}, "on_each_pair's_order": {"agree": 2, "disagree": 1}, "mean_difference": 0.0333, "mean_absolute_difference_as_percent_of_the_mean_size": 3.2, "mean_absolute_difference_in_changes_between_members_as_percent_of_their_mean_size": 55.0}, "rev-vdW-DF2 against r²SCAN+rVV10": {"on_each_member's_sign": {"agree": 3, "disagree": 0}, "on_each_pair's_order": {"agree": 2, "disagree": 0, "too_close_to_tell": 1}, "mean_difference": -0.127, "mean_absolute_difference_as_percent_of_the_mean_size": 4.4, "mean_absolute_difference_in_changes_between_members_as_percent_of_their_mean_size": 47.5}, "RPBE against r²SCAN+rVV10": {"on_each_member's_sign": {"agree": 3, "disagree": 0}, "on_each_pair's_order": {"agree": 2, "disagree": 1}, "mean_difference": -0.293, "mean_absolute_difference_as_percent_of_the_mean_size": 10.1, "mean_absolute_difference_in_changes_between_members_as_percent_of_their_mean_size": 105.0}}}, {"quantity": "the reaction energy, in eV", "methods_and_checks": [{"for": ["Br* + H* → HBr(g), at facing atoms of two dimer rows (Si–Br and Ge–H)"], "about": "Plane-wave PAW DFT on slabs in VASP 6.6.1, with no zero-point terms. A learned potential proposed the structures, r²SCAN+rVV10 converged them, and any other method is a single point on those. This sort of step missed our check against measurements. Against 6 measured barriers to the desorption of H₂ from Si, Ge and diamond, and of HCl and HBr from Ge, with zero-point terms added and the lowest of our mechanisms for each, r²SCAN+rVV10 was off by 0.33 eV on average (15% of their mean size), and too high in 4. On the same structures the error was 0.34 eV (15%) in HSE06-D3(BJ), 0.43 eV (19%) in rev-vdW-DF2, 0.49 eV (21%) in RPBE. Of 8 differences over 0.3 eV between those cases, r²SCAN+rVV10 had the right sign in 8, and was off by 0.63 eV (39%) on average. Most of the references rest on desorption peaks with an assumed prefactor, and are uncertain by about 15%. The largest misses, on diamond, are each for one mechanism. These checks, and any counts of repeated searches, are from calculations in our DFT code, another code. On our DFT code's structures for 81 cases, VASP's barriers and energies differed from that code's by a mean 0.016 eV in r²SCAN+rVV10 (1.4% of their mean size), by 0.009 eV or less in HSE06-D3(BJ) and RPBE (under 1%), and by 0.031 eV in rev-vdW-DF2 (3%). In the 38 quickest of 64 cases that were repeated whole, r²SCAN+rVV10's values differed by a median 0.013 eV (1%). But three of those searches ended with another path or site, and had values up to fourfold, or 1.5 eV, apart. RPBE has no dispersion term, so can put a state that dispersion binds, as it does a large adsorbed molecule, far too high. The methods' agreement is therefore also counted without it."}, {"for": ["CH₃* + H* → CH₄(g), at facing atoms of two dimer rows (Si–CH₃ and Ge–H)", "F* + H* → HF(g), at facing atoms of two dimer rows (Si–F and Ge–H)"], "about": "Plane-wave PAW DFT on slabs in VASP 6.6.1, with no zero-point terms. A learned potential proposed the structures, r²SCAN+rVV10 converged them, and any other method is a single point on those. This sort of step missed our check against measurements. Against 6 measured barriers to the desorption of H₂ from Si, Ge and diamond, and of HCl and HBr from Ge, with zero-point terms added and the lowest of our mechanisms for each, r²SCAN+rVV10 was off by 0.33 eV on average (15% of their mean size), and too high in 4. On the same structures the error was 0.34 eV (15%) in HSE06-D3(BJ), 0.43 eV (19%) in rev-vdW-DF2, 0.49 eV (21%) in RPBE. Of 8 differences over 0.3 eV between those cases, r²SCAN+rVV10 had the right sign in 8, and was off by 0.63 eV (39%) on average. Most of the references rest on desorption peaks with an assumed prefactor, and are uncertain by about 15%. The largest misses, on diamond, are each for one mechanism. These checks, and any counts of repeated searches, are from calculations in our DFT code, another code. On our DFT code's structures for 81 cases, VASP's barriers and energies differed from that code's by a mean 0.016 eV in r²SCAN+rVV10 (1.4% of their mean size), by 0.009 eV or less in HSE06-D3(BJ) and RPBE (under 1%), and by 0.031 eV in rev-vdW-DF2 (3%). In the 38 quickest of 64 cases that were repeated whole, r²SCAN+rVV10's values differed by a median 0.013 eV (1%). But three of those searches ended with another path or site, and had values up to fourfold, or 1.5 eV, apart. RPBE has no dispersion term, so can put a state that dispersion binds, as it does a large adsorbed molecule, far too high. The methods' agreement is therefore also counted without it. A value “on a cluster” is a hybrid's on the slab, corrected to the named method on a cluster that is cut from it, and so isn't independent of that hybrid's."}], "members": [{"member": "Br* + H* → HBr(g), at facing atoms of two dimer rows (Si–Br and Ge–H)", "r²SCAN+rVV10": 2.98, "HSE06-D3(BJ)": 3.04, "rev-vdW-DF2": 2.94, "RPBE": 2.51}, {"member": "CH₃* + H* → CH₄(g), at facing atoms of two dimer rows (Si–CH₃ and Ge–H)", "r²SCAN+rVV10": 1.84, "HSE06-D3(BJ)": 1.87, "rev-vdW-DF2": 1.82, "RPBE": 1.43}, {"member": "F* + H* → HF(g), at facing atoms of two dimer rows (Si–F and Ge–H)", "note": "Its own record lists a doubt.", "r²SCAN+rVV10": 3.07, "HSE06-D3(BJ)": 2.94, "rev-vdW-DF2": 2.96, "RPBE": 2.67}], "agreement": {"margin": 0.03, "all methods but RPBE": {"on_each_member's_sign": {"agree": 3, "disagree": 0}, "on_each_pair's_order": {"agree": 2, "disagree": 1}}, "all methods": {"on_each_member's_sign": {"agree": 3, "disagree": 0}, "on_each_pair's_order": {"agree": 2, "disagree": 1}}, "HSE06-D3(BJ) against r²SCAN+rVV10": {"on_each_member's_sign": {"agree": 3, "disagree": 0}, "on_each_pair's_order": {"agree": 2, "disagree": 1}, "mean_difference": -0.0133, "mean_absolute_difference_as_percent_of_the_mean_size": 2.8, "mean_absolute_difference_in_changes_between_members_as_percent_of_their_mean_size": 15.4}, "rev-vdW-DF2 against r²SCAN+rVV10": {"on_each_member's_sign": {"agree": 3, "disagree": 0}, "on_each_pair's_order": {"agree": 2, "disagree": 0, "too_close_to_tell": 1}, "mean_difference": -0.0567, "mean_absolute_difference_as_percent_of_the_mean_size": 2.2, "mean_absolute_difference_in_changes_between_members_as_percent_of_their_mean_size": 7.3}, "RPBE against r²SCAN+rVV10": {"on_each_member's_sign": {"agree": 3, "disagree": 0}, "on_each_pair's_order": {"agree": 3, "disagree": 0}, "mean_difference": -0.427, "mean_absolute_difference_as_percent_of_the_mean_size": 16.2, "mean_absolute_difference_in_changes_between_members_as_percent_of_their_mean_size": 5.7}}}]}